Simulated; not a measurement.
{"formula": "C15H16O5", "space_group": "P-1", "property": "electric field gradients and quadrupole couplings", "method": {"name": "r²SCAN+rVV10", "program": "dft", "known_error": "In our tests on 74 crystals, 83 quadrupole couplings of various elements lay typically 10% from the measured ones, and within 25% four times in five, though small ones can be far off."}, "notes": ["The gradients are for atoms at rest. Vzz is the tensor's principal value of largest size. A coupling is the size of eQVzz/h, for the isotope's tabulated quadrupole moment Q (Stone, IAEA, INDC(NDS)-0833, 2021). A site's number counts its element's sites in the structure's order.", "Our tests had no ²H. Where water or a CH₃, NH₃ or NH₄ group turns, a measured coupling is an average, and can be far smaller.", "The remaining notes are on the crystal's structure and ground state.", "In a crystal of molecules, the gap in r²SCAN+rVV10 was typically 35 to 45% narrower than by G₀W₀ in our tests."], "caution": "Some of these results are doubtful; see the notes after them.", "structure": {"cell": {"a": 5.223, "b": 9.793, "c": 12.262, "alpha": 85.8, "beta": 81.92, "gamma": 87.73}, "sites": [["C", "2i", 0.0001, 0.2642, 0.4301], ["C", "2i", -0.0009, 0.7792, 0.0376], ["C", "2i", 0.0324, 0.2211, 0.0816], ["C", "2i", 0.0398, 0.7722, 0.2611], ["C", "2i", 0.1005, 0.1907, 0.5308], ["C", "2i", 0.1132, 0.7836, 0.3738], ["C", "2i", 0.1366, 0.3126, 0.7711], ["C", "2i", 0.1528, 0.3089, 0.8842], ["C", "2i", 0.1743, 0.8252, 0.6242], ["C", "2i", 0.1712, 0.6237, 0.5169], ["C", "2i", 0.1725, 0.8629, 0.074], ["C", "2i", 0.1916, 0.8581, 0.1865], ["C", "2i", 0.2085, 0.325, 0.3431], ["C", "2i", 0.3577, 0.9315, 0.2468], ["C", "2i", 0.47, 0.4797, 0.8529], ["H", "2i", -0.0003, 0.3244, 0.1101], ["H", "2i", 0.0588, 0.9089, 0.6619], ["H", "2i", 0.1027, 0.8478, 0.8683], ["H", "2i", 0.1435, 0.082, 0.5235], ["H", "2i", 0.1171, 0.3924, 0.2839], ["H", "2i", 0.2297, 0.1898, 0.0952], ["H", "2i", 0.2503, 0.3806, 0.7115], ["H", "2i", 0.2578, 0.7651, 0.6894], ["H", "2i", 0.2746, 0.2393, 0.5473], ["H", "2i", 0.2906, 0.9303, 0.0148], ["H", "2i", 0.3164, 0.2432, 0.2991], ["H", "2i", 0.3322, 0.8686, 0.5658], ["H", "2i", 0.3408, 0.3853, 0.3799], ["H", "2i", 0.3519, 0.5506, 0.8062], ["H", "2i", 0.3971, 0.578, 0.2047], ["H", "2i", 0.4234, 0.4636, 0.0961], ["O", "2i", 0.2429, 0.6583, 0.4073], ["O", "2i", 0.2451, 0.518, 0.5595], ["O", "2i", 0.3028, 0.8887, 0.3578], ["O", "2i", 0.3104, 0.3892, 0.9275], ["O", "2i", 0.4841, 0.9826, 0.784]], "relaxed_in": "r²SCAN+rVV10", "starting_structure": "a measured one from the Crystallography Open Database"}, "values": {"sites": {"C1": {"Vzz_1e21_V_per_m2": 0.58, "asymmetry": 0.77}, "C2": {"Vzz_1e21_V_per_m2": 2.43, "asymmetry": 0.34}, "C3": {"Vzz_1e21_V_per_m2": 0.88, "asymmetry": 0.78}, "C4": {"Vzz_1e21_V_per_m2": 2.55, "asymmetry": 0.66}, "C5": {"Vzz_1e21_V_per_m2": 1.2, "asymmetry": 0.78}, "C6": {"Vzz_1e21_V_per_m2": -4.2, "asymmetry": 0.66}, "C7": {"Vzz_1e21_V_per_m2": 2.07, "asymmetry": 0.45}, "C8": {"Vzz_1e21_V_per_m2": -3.52, "asymmetry": 0.03}, "C9": {"Vzz_1e21_V_per_m2": 1.07, "asymmetry": 0.15}, "C10": {"Vzz_1e21_V_per_m2": -4.19, "asymmetry": 0.8}, "C11": {"Vzz_1e21_V_per_m2": 2.94, "asymmetry": 0.07}, "C12": {"Vzz_1e21_V_per_m2": 1.6, "asymmetry": 0.88}, "C13": {"Vzz_1e21_V_per_m2": 1.04, "asymmetry": 0.29}, "C14": {"Vzz_1e21_V_per_m2": -3.77, "asymmetry": 0.62}, "C15": {"Vzz_1e21_V_per_m2": 4.76, "asymmetry": 0.12}, "H1": {"Vzz_1e21_V_per_m2": 2.81, "asymmetry": 0.03, "isotope": "2H", "quadrupole_coupling_size_MHz": 0.195, "highest_NQR_line_MHz": 0.147}, "H2": {"Vzz_1e21_V_per_m2": 2.84, "asymmetry": 0.02, "isotope": "2H", "quadrupole_coupling_size_MHz": 0.196, "highest_NQR_line_MHz": 0.148}, "H3": {"Vzz_1e21_V_per_m2": 2.74, "asymmetry": 0.04, "isotope": "2H", "quadrupole_coupling_size_MHz": 0.19, "highest_NQR_line_MHz": 0.144}, "H4": {"Vzz_1e21_V_per_m2": 2.81, "asymmetry": 0.02, "isotope": "2H", "quadrupole_coupling_size_MHz": 0.194, "highest_NQR_line_MHz": 0.146}, "H5": {"Vzz_1e21_V_per_m2": 2.8, "asymmetry": 0.04, "isotope": "2H", "quadrupole_coupling_size_MHz": 0.194, "highest_NQR_line_MHz": 0.147}, "H6": {"Vzz_1e21_V_per_m2": 2.73, "asymmetry": 0.03, "isotope": "2H", "quadrupole_coupling_size_MHz": 0.189, "highest_NQR_line_MHz": 0.143}, "H7": {"Vzz_1e21_V_per_m2": 2.79, "asymmetry": 0.1, "isotope": "2H", "quadrupole_coupling_size_MHz": 0.193, "highest_NQR_line_MHz": 0.149}, "H8": {"Vzz_1e21_V_per_m2": 2.84, "asymmetry": 0.02, "isotope": "2H", "quadrupole_coupling_size_MHz": 0.196, "highest_NQR_line_MHz": 0.148}, "H9": {"Vzz_1e21_V_per_m2": 2.69, "asymmetry": 0.04, "isotope": "2H", "quadrupole_coupling_size_MHz": 0.186, "highest_NQR_line_MHz": 0.142}, "H10": {"Vzz_1e21_V_per_m2": 2.83, "asymmetry": 0.05, "isotope": "2H", "quadrupole_coupling_size_MHz": 0.195, "highest_NQR_line_MHz": 0.149}, "H11": {"Vzz_1e21_V_per_m2": 2.74, "asymmetry": 0.04, "isotope": "2H", "quadrupole_coupling_size_MHz": 0.19, "highest_NQR_line_MHz": 0.144}, "H12": {"Vzz_1e21_V_per_m2": 2.78, "asymmetry": 0.02, "isotope": "2H", "quadrupole_coupling_size_MHz": 0.192, "highest_NQR_line_MHz": 0.145}, "H13": {"Vzz_1e21_V_per_m2": 2.72, "asymmetry": 0.03, "isotope": "2H", "quadrupole_coupling_size_MHz": 0.188, "highest_NQR_line_MHz": 0.143}, "H14": {"Vzz_1e21_V_per_m2": 2.7, "asymmetry": 0.09, "isotope": "2H", "quadrupole_coupling_size_MHz": 0.187, "highest_NQR_line_MHz": 0.144}, "H15": {"Vzz_1e21_V_per_m2": 2.69, "asymmetry": 0.09, "isotope": "2H", "quadrupole_coupling_size_MHz": 0.186, "highest_NQR_line_MHz": 0.144}, "H16": {"Vzz_1e21_V_per_m2": 2.72, "asymmetry": 0.1, "isotope": "2H", "quadrupole_coupling_size_MHz": 0.188, "highest_NQR_line_MHz": 0.146}, "O1": {"Vzz_1e21_V_per_m2": 14.7, "asymmetry": 0.48, "Vzz_axis": "at 38° to its shortest bond (to C)", "isotope": "17O", "quadrupole_coupling_size_MHz": 9.11, "highest_NQR_line_MHz": 2.63}, "O2": {"Vzz_1e21_V_per_m2": -14.6, "asymmetry": 0.06, "Vzz_axis": "at 88° to its shortest bond (to C)", "isotope": "17O", "quadrupole_coupling_size_MHz": 9.02, "highest_NQR_line_MHz": 2.7}, "O3": {"Vzz_1e21_V_per_m2": 15.1, "asymmetry": 0.63, "Vzz_axis": "at 38° to its shortest bond (to C)", "isotope": "17O", "quadrupole_coupling_size_MHz": 9.34, "highest_NQR_line_MHz": 2.63}, "O4": {"Vzz_1e21_V_per_m2": 16.8, "asymmetry": 0.58, "Vzz_axis": "at 31° to its shortest bond (to C)", "isotope": "17O", "quadrupole_coupling_size_MHz": 10.4, "highest_NQR_line_MHz": 2.95}, "O5": {"Vzz_1e21_V_per_m2": -14.2, "asymmetry": 0.02, "Vzz_axis": "at 88° to its shortest bond (to C)", "isotope": "17O", "quadrupole_coupling_size_MHz": 8.77, "highest_NQR_line_MHz": 2.63}}}, "ground_state": {"method": "r²SCAN+rVV10", "program": "dft", "energy_above_hull_meV_per_atom": 173, "magnetic_order": "none"}, "notes_on_the_results": {"notes": ["By Löwdin's projections, O1's p orbital along the axis of Vzz holds 1.27 electrons, and the two across it 1.70 each on average; O3's p orbital along the axis of Vzz holds 1.27 electrons, and the two across it 1.71 each on average; O4's p orbital along the axis of Vzz holds 1.26 electrons, and the two across it 1.72 each on average. These counts move charge from anions to cations, so they compare only between sites with like neighbours, and to about 0.03 electron. In our tests such counts followed large changes of a gradient, but not always those of about 10%.", "Where the asymmetry is near 1, Vzz's sign and axis say little.", "The remaining notes are on the crystal's structure and ground state.", "Its volume ends 7% smaller than in the measured structure from which it began. The calculation leaves out thermal and zero-point expansion."]}, "run_times": {"this_property": ["r²SCAN+rVV10 single point with electric field gradients (72 atoms, 72 k-points): 38 s on 16 vCPUs (Intel Xeon).", "r²SCAN+rVV10 single point (72 atoms, 72 k-points): 63 s on 16 vCPUs (Intel Xeon).", "Together these used 27 vCPU-minutes."]}}